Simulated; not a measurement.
{"formula": "CuGa2Te3I", "space_group": "Cm", "property": "spin–orbit splittings at the band edges", "method": {"name": "r²SCAN with spin–orbit coupling", "program": "dft", "known_error": "In our tests on 11 semiconductors with no atom heavier than tellurium, r²SCAN's split-off energies were typically 5% under the measured ones (in Carrier and Wei, arXiv:cond-mat/0403409), while its gaps are usually too narrow, and its spin splittings have had only one test against measurement (Sakano et al., arXiv:1205.3005)."}, "notes": ["The bands, and so the gap, were made self-consistent with spin–orbit coupling, with no atom moved.", "Coordinates of k are in the reciprocal axes of the conventional cell.", "The remaining notes are on the crystal's structure and ground state.", "r²SCAN binds monovalent Cu in halides too weakly against divalent Cu and the metal, by 0.3 to 0.5 eV for each Cu atom in our tests against measurement. So it makes the real CuCl, CuBr and CuI unstable, and halides with less Cu too stable.", "r²SCAN+rVV10 puts Cu's and Ag's filled d levels too high, so such a compound's gap is typically 0.6 to 1.1 eV too narrow, and can close.", "With spin–orbit coupling a gap in r²SCAN+rVV10 is usually too narrow, so it needn't be nearer the real one than the gap without."], "caution": "Some of these results are doubtful; see the notes after them.", "structure": {"cell": {"a": 13.91, "b": 4.183, "c": 7.371, "beta": 99.05}, "sites": [["Cu", "2a", 0, 0, 0], ["Ga", "2a", 0.2535, 0, 0.7362], ["Ga", "2a", 0.4999, 0, 0.4947], ["Te", "2a", 0.4435, 0, 0.8193], ["Te", "2a", 0.6932, 0, 0.5269], ["Te", "2a", 0.9327, 0, 0.3008], ["I", "2a", 0.1911, 0, 0.0491]], "relaxed_in": "r²SCAN+rVV10", "starting_structure": "a calculated one, made by putting other elements into a structure from the Materials Project or the Crystallography Open Database and relaxing it with the learned potential PET-OMat"}, "values": {"r²SCAN_gap_without_the_coupling_eV": 0.72, "r²SCAN_gap_with_the_coupling_eV": 0.62, "valence_top_at": "near k = (0.06, 0, 0.01)", "conduction_bottom_at": "near k = (0.87, 0.01, 0)", "valence_spin_splitting_meV": 9, "valence_spin_splitting_coefficient_α_eV_Å": 0.24, "conduction_spin_splitting_meV": 25}, "ground_state": {"method": "r²SCAN+rVV10", "program": "dft", "energy_above_hull_meV_per_atom": 23, "magnetic_order": "none"}, "notes_on_the_results": {"notes": ["r²SCAN's gap with the coupling, 0.62 eV, is well under HSE06's with spin–orbit coupling, 1.14, which can make the spin splittings many times too large.", "Without the coupling, the valence edge at Γ has three levels within 398 meV. With it, the second pair of levels there lies 205 meV lower than the first, and the third 661 meV lower. The closest fit to one threefold level has a split-off energy of 479 meV. That doesn't count as a value, since levels so far apart may be unrelated, and fit by chance.", "Without the coupling, the conduction edge isn't a threefold level that lies clear of the other bands, so it gets no split-off energy.", "Spins at the valence edge: the band's two branches lie 9.5 meV apart. The edge lies 0.030 Å⁻¹ from Γ, where time reversal makes them meet, and 1.2 meV higher than the band there. Near Γ they part by 2αk, with a linear coefficient α of 0.24 eV Å along [0 1 0], 0.19 roughly along [1 0 2], and next to nothing at right angles to both. The edge's offset is partly in a direction with less splitting, and parts the levels only as 0.021 Å⁻¹ would at the largest α. The spins circle round the point at right angles to k, in Rashba's pattern. Their component along any one axis makes up at most 74% of their squared length, with each direction of k weighted by its splitting squared. But the spin–orbit field that splits the branches keeps less to one axis than the spins do, since they follow it more fully along some axes than along others. The field's share, which is the largest α² over the sum of α² along α's three principal axes, is 62%, and counts as the overall share. Rashba's pattern makes up 93% of the spins' squared length, with the same weights.", "Spins at the conduction edge: the band's two branches lie 25 meV apart. The edge lies 0.061 Å⁻¹ from the zone-boundary point k = (1, 0, 0), where time reversal makes them meet, and 14 meV lower than the band there. Near that point they part by 2αk, with α of 0.74 eV Å along [0 1 0], 0.25 along [2 0 −3], and next to nothing at right angles to both. But the edge lies in a direction in which they part far less, so it has been moved by something else, and no linear coefficient describes it."]}, "run_times": {"this_property": ["r²SCAN single point, 2 runs (7 atoms): 12 s (48 k-points) and 31 s (200 k-points) on 4 vCPUs (Intel Xeon).", "r²SCAN single point with band energies (7 atoms, 120 k-points, bands at 196 k-points): 18 s on 16 vCPUs (Intel Xeon).", "r²SCAN single point with band energies, 2 runs (7 atoms, 120 k-points, bands at 22 k-points): 23 to 25 s each on 4 vCPUs (Intel Xeon).", "r²SCAN+SOC single point with band energies (7 atoms, 80 k-points, with a search for the band edges over many further k-points): 54 s on 16 vCPUs (Intel Xeon).", "Together these used 25 vCPU-minutes."]}}